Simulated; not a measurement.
{"material": "amorphous SiO₂/largely crystalline HfO₂ with an oxide layer of 75% Sc and 25% Mg", "family": "dipole layers between amorphous silica and largely crystalline hafnia", "design": {"dopant": "Mg", "codopant": "Sc", "share": 75}, "added_cations_1e14_per_cm2": {"Mg": 1.81, "Sc": 5.44}, "method": "Learned potentials made this structure. NEP89 quenched the two films, and PET-MAD relaxed them, and then, with every mass set to 25 u, melted the middle of the stack at 5000 K, held it at 3200 K for 4.5 ps, cooled it to 1400 K in 9 ps and then to 100 K, and relaxed it. r²SCAN at 500 eV (PAW, Γ point, dipole correction) then relaxed it for up to 12 steps, towards 0.12 eV/Å. Atoms tagged 0 stayed where the potentials put them, and those tagged 2 moved as one body. The undoped stacks' and crystalline oxides' values were calculated beforehand in the DFT code, with the same PAW files. A threshold shift is the vacuum step of a blank, which is the same stack with a layer of HfO₂, less this stack's.", "check_against_measurements": "This method missed its check: for six elements, differences between mean shifts were 0.32 V off, where 0.25 was allowed and predicting no change gives 0.44. That supports a large change's direction, and not its size. The other quantities are unchecked. Measured with Sc alone, in other stacks: −0.05 V for a whole film of its oxide, with fixed charge taken out (Adachi et al., ECS Transactions 11(4), 157, 2007).", "limits": "There is no silicon channel, gate metal or fixed charge, and the layer was put at the interface by hand. The potentials have no explicit long-range electrostatics. PET-MAD's energies favour large dipoles more than r²SCAN's do, so it probably exaggerates differences between layers. The slab's free faces can set its gap. The melt's height is fixed by an assumed volume for each oxide, which the added thickness mostly repeats.", "note": "This is one small glass. Its step scatters from glass to glass by 0.6 to 1.2 V, depending on the layer, so only the mean of many is a prediction. A state's shares are as the DFT code divides it among the atoms, and another division would give other shares.", "zero_of_the_shifts": "The blank only adds HfO₂ to HfO₂, which should shift nothing, yet its vacuum step lies 0.26 ± 0.05 V from that of the stack with no layer, for an unknown cause. So the zero of these shifts is unsure by about that much, and those from the blank were mostly more negative than the measured ones. This layer's mean shift is negative from the blank and positive from the stack with no layer, so the calculation doesn't show which way it moves a threshold.", "threshold_shift_of_all_cells_V": {"mean": -0.183, "standard_error": 0.07, "cells": 128, "mean_from_the_stack_with_no_layer": 0.082}, "r2SCAN": {"vacuum_step_hafnia_less_silica_eV": -0.058, "slab_gap_eV": 3.974, "highest_filled_state_shares": {"O": 0.95, "Si": 0.0, "Hf": 0.05, "Mg": 0.0, "Sc": 0.0}, "lowest_empty_state_shares": {"O": 0.49, "Si": 0.09, "Hf": 0.11, "Mg": 0.0, "Sc": 0.3}, "threshold_shift_V": -1.638, "largest_force_left_eV_per_angstrom": 0.052, "dopants": {"Mg": {"effective_coordination_number": 4.07, "oxygen_bond_angstrom": 2.028, "share_of_its_oxygens_on_Si": 0.25, "share_of_its_oxygens_on_Hf": 0.75}, "Sc": {"effective_coordination_number": 4.34, "oxygen_bond_angstrom": 2.05, "share_of_its_oxygens_on_Si": 0.44, "share_of_its_oxygens_on_Hf": 0.5}}, "Si_O_Si_bridges": 44, "oxygens_on_one_Si": 8, "O_O_bonds": 0}, "structure_from_the_learned_potentials": {"cell_angstrom": [10.5, 10.5, 29.0], "elements": "O O O O O Si Si O O O O O O O Si O O Si O O O Si Si Si Si O O Si O O O Si O Si O O O O O O O Si O O O Si O Si O O Si Si O O Si O Si O O Si Si O O O Si O Si O O Si O Si O O O O Hf Hf O Hf Hf O O O O O O O O Hf O O Hf Hf O Hf O Hf Hf O O O Hf O Hf Hf O Hf O Hf O O O O Hf O Hf Hf O Hf O Hf O Hf O O O O O O O O O O O O O O O Hf Hf Hf O O Mg O O O O Sc Sc Sc Sc Mg Sc O O Sc O O O O O", "tags": "0001000011000001111000010111010011111001001001101011111011010011100111102112122122111112222121222111112112221121221212221112111222121122212121121111111111111111111", "positions_angstrom": [[8.595, 2.858, 5.465], [7.49, 2.323, 7.775], [4.572, 2.184, 8.059], [4.964, 6.233, 11.99], [8.938, 7.068, 8.716], [7.246, 3.088, 6.366], [4.482, 1.883, 6.47], [7.182, 4.684, 6.648], [7.939, 3.228, 11.972], [4.872, 0.094, 9.665], [0.291, 10.341, 8.129], [3.583, 8.041, 6.013], [9.866, 8.601, 6.423], [5.073, 6.066, 6.577], [10.054, 2.414, 6.067], [10.305, 4.541, 11.72], [1.466, 8.077, 14.787], [4.668, 1.71, 9.614], [3.234, 1.971, 10.423], [5.875, 2.416, 5.786], [7.478, 7.368, 6.614], [3.532, 6.531, 6.617], [8.811, 2.454, 8.697], [5.459, 7.736, 11.377], [6.568, 6.095, 7.151], [8.86, 3.758, 9.601], [2.53, 9.981, 10.719], [2.903, 3.731, 14.332], [2.935, 6.519, 8.137], [3.454, 4.87, 10.205], [10.207, 0.818, 5.729], [3.209, 9.513, 6.6], [3.708, 4.124, 12.916], [2.563, 0.914, 11.471], [9.772, 1.407, 14.015], [3.873, 2.515, 14.89], [8.977, 1.169, 9.658], [2.65, 5.409, 5.803], [6.499, 6.269, 8.772], [5.909, 2.307, 10.501], [4.184, 0.282, 6.225], [2.167, 3.931, 6.344], [1.054, 5.86, 9.886], [8.343, 9.506, 8.242], [10.048, 2.59, 7.677], [7.696, 6.739, 9.768], [5.798, 2.215, 13.168], [9.527, 10.202, 9.139], [8.071, 5.707, 10.948], [0.786, 3.398, 5.641], [3.582, 5.286, 11.782], [4.574, 1.466, 13.899], [9.876, 9.529, 10.529], [4.289, 8.122, 10.334], [0.689, 5.946, 11.511], [2.064, 4.099, 7.978], [3.697, 9.472, 9.69], [1.067, 1.121, 12.154], [1.741, 9.798, 6.005], [8.829, 4.292, 11.117], [8.673, 8.107, 7.447], [3.147, 9.31, 8.203], [10.418, 7.125, 12.223], [5.568, 8.581, 12.747], [0.872, 1.462, 13.85], [3.262, 2.797, 5.939], [2.335, 5.307, 9.049], [6.907, 7.866, 10.655], [7.44, 0.626, 12.129], [6.773, 2.097, 11.884], [1.589, 0.287, 14.686], [0.245, 10.005, 6.539], [3.982, 2.744, 23.469], [4.923, 2.739, 19.841], [5.283, 1.148, 17.763], [1.541, 2.743, 23.529], [9.247, 0.748, 19.268], [2.69, 4.492, 23.104], [9.19, 7.992, 21.515], [1.062, 7.865, 19.37], [0.102, 6.242, 22.005], [9.231, 9.747, 23.465], [2.625, 6.61, 19.816], [2.196, 4.26, 18.334], [2.189, 5.986, 12.191], [5.121, 9.786, 19.904], [7.984, 2.407, 19.257], [9.23, 2.747, 23.468], [6.789, 2.744, 23.522], [2.689, 0.992, 23.103], [6.47, 0.995, 21.704], [5.073, 4.359, 17.86], [7.936, 4.494, 23.096], [3.726, 4.891, 19.322], [1.54, 9.741, 23.528], [0.103, 2.744, 21.999], [9.193, 1.0, 21.511], [1.003, 2.759, 18.059], [4.026, 0.942, 19.376], [8.094, 10.004, 18.393], [6.98, 8.082, 14.95], [9.345, 5.889, 14.83], [2.689, 7.991, 23.105], [1.504, 2.94, 14.018], [7.016, 9.727, 13.845], [5.351, 6.245, 21.995], [6.466, 4.495, 21.705], [7.937, 7.993, 23.097], [8.097, 6.841, 17.307], [6.423, 2.846, 18.048], [3.942, 0.995, 21.517], [8.866, 9.232, 13.274], [6.79, 6.245, 23.52], [3.983, 9.747, 23.474], [8.441, 5.036, 16.296], [3.941, 7.998, 21.518], [4.18, 8.062, 19.332], [7.939, 0.995, 23.094], [1.218, 0.993, 21.713], [0.105, 9.742, 21.998], [10.316, 6.165, 19.833], [9.198, 4.494, 19.401], [7.452, 4.813, 18.492], [5.352, 2.744, 21.996], [3.202, 9.401, 16.309], [9.963, 4.243, 17.524], [0.009, 2.789, 19.792], [1.216, 4.495, 21.718], [1.542, 6.242, 23.535], [3.985, 6.245, 23.471], [0.017, 9.686, 19.845], [6.79, 9.745, 23.523], [2.364, 1.426, 18.451], [7.416, 0.023, 15.649], [9.187, 4.5, 21.512], [3.938, 4.498, 21.515], [9.231, 6.244, 23.476], [10.149, 1.23, 17.406], [1.218, 7.988, 21.716], [7.914, 8.797, 16.842], [5.351, 9.745, 21.999], [6.049, 6.235, 17.713], [5.022, 0.076, 14.613], [6.467, 7.995, 21.706], [8.784, 1.456, 15.858], [3.957, 6.623, 17.69], [5.85, 8.358, 17.598], [2.62, 9.238, 19.204], [1.162, 7.675, 17.426], [9.45, 0.143, 12.068], [2.622, 6.737, 16.151], [10.034, 7.626, 14.14], [1.058, 9.445, 16.368], [5.081, 10.058, 16.637], [3.177, 9.192, 14.408], [7.658, 3.034, 16.381], [2.642, 4.923, 15.327], [5.736, 6.693, 14.283], [4.041, 7.356, 14.773], [5.344, 6.305, 19.811], [9.685, 8.917, 15.924], [6.408, 5.548, 15.776], [3.547, 0.821, 12.769]]}, "structure_after_r2SCAN": {"cell_angstrom": [10.5, 10.5, 29.0], "elements": "O O O O O Si Si O O O O O O O Si O O Si O O O Si Si Si Si O O Si O O O Si O Si O O O O O O O Si O O O Si O Si O O Si Si O O Si O Si O O Si Si O O O Si O Si O O Si O Si O O O O Hf Hf O Hf Hf O O O O O O O O Hf O O Hf Hf O Hf O Hf Hf O O O Hf O Hf Hf O Hf O Hf O O O O Hf O Hf Hf O Hf O Hf O Hf O O O O O O O O O O O O O O O Hf Hf Hf O O Mg O O O O Sc Sc Sc Sc Mg Sc O O Sc O O O O O", "tags": "0001000011000001111000010111010011111001001001101011111011010011100111102112122122111112222121222111112112221121221212221112111222121122212121121111111111111111111", "positions_angstrom": [[8.595, 2.858, 5.465], [7.49, 2.323, 7.775], [4.572, 2.184, 8.059], [4.992, 6.229, 11.891], [8.938, 7.068, 8.716], [7.246, 3.088, 6.366], [4.482, 1.883, 6.47], [7.182, 4.684, 6.648], [7.97, 3.242, 11.946], [4.895, 0.096, 9.662], [0.291, 10.341, 8.129], [3.583, 8.041, 6.013], [9.866, 8.601, 6.423], [5.073, 6.066, 6.577], [10.054, 2.414, 6.067], [10.336, 4.563, 11.69], [1.55, 8.133, 14.534], [4.685, 1.713, 9.601], [3.226, 1.985, 10.329], [5.875, 2.416, 5.786], [7.478, 7.368, 6.614], [3.532, 6.531, 6.617], [8.811, 2.454, 8.697], [5.438, 7.748, 11.296], [6.568, 6.095, 7.151], [8.873, 3.765, 9.586], [2.566, 9.98, 10.719], [2.924, 3.749, 14.258], [2.935, 6.519, 8.137], [3.464, 4.862, 10.166], [10.207, 0.818, 5.729], [3.209, 9.513, 6.6], [3.698, 4.124, 12.826], [2.588, 0.946, 11.405], [9.823, 1.406, 13.864], [3.88, 2.529, 14.82], [8.972, 1.17, 9.651], [2.65, 5.409, 5.803], [6.499, 6.269, 8.772], [5.918, 2.348, 10.459], [4.184, 0.282, 6.225], [2.167, 3.931, 6.344], [1.036, 5.852, 9.832], [8.343, 9.506, 8.242], [10.048, 2.59, 7.677], [7.703, 6.741, 9.768], [5.81, 2.326, 13.12], [9.527, 10.202, 9.139], [8.067, 5.704, 10.938], [0.786, 3.398, 5.641], [3.585, 5.307, 11.731], [4.61, 1.506, 13.821], [9.916, 9.547, 10.512], [4.29, 8.085, 10.224], [0.698, 5.981, 11.452], [2.064, 4.099, 7.978], [3.712, 9.479, 9.677], [1.104, 1.202, 12.051], [1.741, 9.798, 6.005], [8.86, 4.308, 11.103], [8.673, 8.107, 7.447], [3.147, 9.31, 8.203], [10.408, 7.186, 12.06], [5.465, 8.676, 12.6], [0.923, 1.495, 13.745], [3.262, 2.797, 5.939], [2.335, 5.307, 9.049], [6.918, 7.876, 10.638], [7.413, 0.663, 12.051], [6.775, 2.143, 11.847], [1.672, 0.337, 14.557], [0.245, 10.005, 6.539], [4.156, 2.637, 23.154], [5.076, 2.632, 19.539], [5.42, 1.072, 17.488], [1.715, 2.636, 23.214], [9.42, 0.657, 18.999], [2.864, 4.386, 22.788], [9.364, 7.885, 21.2], [1.2, 7.762, 19.1], [0.276, 6.135, 21.69], [9.405, 9.641, 23.15], [2.778, 6.51, 19.501], [2.363, 4.102, 18.093], [2.207, 6.042, 12.113], [5.281, 9.698, 19.582], [8.163, 2.336, 18.966], [9.404, 2.64, 23.152], [6.963, 2.638, 23.207], [2.863, 0.885, 22.788], [6.644, 0.888, 21.389], [5.234, 4.282, 17.587], [8.11, 4.387, 22.781], [3.879, 4.792, 19.039], [1.714, 9.634, 23.213], [0.277, 2.637, 21.684], [9.367, 0.894, 21.196], [1.167, 2.64, 17.719], [4.152, 0.831, 19.071], [8.211, 9.933, 18.175], [7.125, 7.978, 14.655], [9.494, 5.864, 14.593], [2.863, 7.884, 22.79], [1.503, 2.983, 13.979], [7.03, 9.681, 13.673], [5.526, 6.138, 21.68], [6.64, 4.388, 21.39], [8.111, 7.887, 22.782], [8.236, 6.761, 17.013], [6.56, 2.758, 17.794], [4.116, 0.888, 21.202], [8.907, 9.295, 13.127], [6.964, 6.138, 23.205], [4.157, 9.64, 23.159], [8.597, 4.942, 16.02], [4.115, 7.892, 21.203], [4.327, 7.973, 19.039], [8.113, 0.888, 22.779], [1.392, 0.887, 21.398], [0.279, 9.635, 21.683], [10.486, 6.049, 19.515], [9.368, 4.362, 19.096], [7.635, 4.724, 18.18], [5.526, 2.637, 21.681], [3.312, 9.308, 16.091], [10.122, 4.114, 17.208], [0.198, 2.656, 19.465], [1.39, 4.388, 21.402], [1.716, 6.135, 23.22], [4.159, 6.138, 23.156], [0.18, 9.591, 19.532], [6.964, 9.638, 23.208], [2.51, 1.271, 18.059], [7.438, -0.072, 15.477], [9.361, 4.393, 21.197], [4.112, 4.392, 21.2], [9.405, 6.137, 23.161], [10.321, 1.064, 17.105], [1.392, 7.882, 21.401], [8.02, 8.725, 16.636], [5.525, 9.638, 21.684], [6.21, 6.138, 17.455], [5.087, 0.102, 14.453], [6.642, 7.889, 21.391], [8.857, 1.337, 15.669], [4.119, 6.541, 17.407], [5.988, 8.274, 17.302], [2.777, 9.154, 18.93], [1.259, 7.677, 17.158], [9.454, 0.241, 11.997], [2.734, 6.815, 15.947], [10.099, 7.682, 14.006], [1.167, 9.54, 16.221], [5.204, 9.973, 16.402], [3.265, 9.15, 14.176], [7.769, 2.941, 16.114], [2.683, 4.962, 15.213], [5.829, 6.594, 14.106], [4.142, 7.331, 14.533], [5.511, 6.213, 19.514], [9.798, 8.952, 15.731], [6.547, 5.443, 15.515], [3.6, 0.897, 12.666]]}, "run_times": ["melt and quench of 2 cells with the learned potential PET-MAD, 64 runs (163 atoms): 2,967 to 6,470 s each on 4 vCPUs (AMD EPYC, Intel Xeon).", "r²SCAN relaxation, 128 runs (163 atoms): 99 to 826 s each on 16 vCPUs (AMD EPYC, Intel Xeon).", "HSE06 single point, 4 runs (163 atoms): 669 to 952 s each on 16 vCPUs (Intel Xeon)."]}